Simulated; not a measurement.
{"formula": "C13H16N2O4", "space_group": "P2_1", "property": "orbital make-up of the electronic states", "method": {"name": "r²SCAN+rVV10, with Löwdin's projections of the states", "program": "our DFT code", "known_error": "In our tests on 61 crystals, our DFT code and VASP agreed within 0.05 eV on a centre and 1 point on a share nine times in ten, but another choice of orbitals often changes a share by 10 to 60% of itself, and typically moves a centre by 0.1 eV, or by 0.3 for an early metal's d and 0.7 for a metal's p."}, "notes": ["Our DFT code projects the states on free atoms' orbitals, made orthogonal by Löwdin's method, and our own script averages over energy, so counts and shares are approximate.", "A shell's centre is the mean energy of the middle 80% of its filled states, over all its element's atoms, and its marks are the means around their 10% and 90% points. Its count includes its share of the bonds, so a formally empty shell has one too.", "Energies are from the valence-band top, and states are counted down to −12 eV. A shell may have gaps between its marks, so its centre is a mean and needn't be a level. Weight in a distant band can pull a mark far out, and the centre too.", "The shares of the highest filled and the lowest empty state are means over any states that are degenerate with them. Those within 0.3 eV can differ, since a flatter band nearby can outweigh that state.", "The rest of the states lies in shells that aren't named, such as most elements' outer s, or in no orbital, as between the atoms.", "The remaining notes are on the crystal's structure and ground state.", "In a crystal of molecules, the gap in r²SCAN+rVV10 was typically 35 to 45% narrower than by G₀W₀ in our tests."], "caution": "Some of these results are doubtful; see the notes after them.", "structure": {"cell": {"a": 8.391, "b": 7.444, "c": 9.288, "beta": 96.23}, "sites": [["C", "2a", 0.0184, 0, 0.3272], ["C", "2a", 0.081, 0.9567, 0.7813], ["C", "2a", 0.1089, 0.6328, 0.738], ["C", "2a", 0.1568, 0.2555, 0.2322], ["C", "2a", 0.1625, 0.0551, 0.2582], ["C", "2a", 0.2327, 0.3085, 0.0958], ["C", "2a", 0.2381, 0.6726, 0.6413], ["C", "2a", 0.2588, 0.9669, 0.7603], ["C", "2a", 0.2827, 0.9552, 0.2188], ["C", "2a", 0.3041, 0.1574, 0.7224], ["C", "2a", 0.3866, 0.2059, 0.09], ["C", "2a", 0.4086, 0.0417, 0.1472], ["C", "2a", 0.4434, 0.8767, 0.5778], ["H", "2a", 0.0139, 0.3601, 0.6929], ["H", "2a", 0.039, 0.0232, 0.4443], ["H", "2a", 0.1479, 0.2704, 0.0012], ["H", "2a", 0.1692, 0.5804, 0.841], ["H", "2a", 0.1744, 0.5561, 0.121], ["H", "2a", 0.221, 0.3262, 0.325], ["H", "2a", 0.2429, 0.3322, 0.5717], ["H", "2a", 0.2622, 0.2453, 0.8051], ["H", "2a", 0.2877, 0.8119, 0.2404], ["H", "2a", 0.3254, 0.9366, 0.8662], ["H", "2a", 0.4145, 0.9787, 0.4954], ["H", "2a", 0.4352, 0.1682, 0.7305], ["H", "2a", 0.4767, 0.268, 0.0311], ["H", "2a", 0.4809, 0.7538, 0.5283], ["H", "2a", 0.4599, 0.4253, 0.3442], ["H", "2a", 0.5194, 0.9701, 0.137], ["O", "2a", 0.0065, 0.0921, 0.813], ["O", "2a", 0.2319, 0.2014, 0.5832], ["O", "2a", 0.2692, 0.4951, 0.0905], ["O", "2a", 0.2818, 0.5546, 0.56], ["N", "2a", 0.0158, 0.7935, 0.7681], ["N", "2a", 0.3034, 0.8368, 0.6525]], "relaxed_in": "r²SCAN+rVV10", "starting_structure": "a measured one from the Crystallography Open Database"}, "values": {"filled_shells": {"C 2p": {"electrons_per_atom": 2.7, "centre_eV": -5.52, "lower_mark_eV": -9.5, "upper_mark_eV": -1.9}, "H 1s": {"electrons_per_atom": 0.7, "centre_eV": -5.81, "lower_mark_eV": -10.0, "upper_mark_eV": -2.1}, "O 2p": {"electrons_per_atom": 4.7, "centre_eV": -3.72, "lower_mark_eV": -7.9, "upper_mark_eV": -1.1}, "N 2p": {"electrons_per_atom": 3.3, "centre_eV": -5.33, "lower_mark_eV": -10.3, "upper_mark_eV": -0.9}}, "shares_within_0.3_eV_of_the_valence_band_top_percent": {"C 2p": 83, "H 1s": 9, "O 2p": 5, "N 2p": 2, "the rest": 2}, "shares_within_0.3_eV_of_the_conduction_band_bottom_percent": {"C 2p": 84, "H 1s": 7, "O 2p": 2, "the rest": 7}, "shares_of_the_highest_filled_state_percent": {"C 2p": 78, "H 1s": 9, "O 2p": 8, "N 2p": 4, "the rest": 2}, "shares_of_the_lowest_empty_state_percent": {"C 2p": 81, "H 1s": 9, "O 2p": 2, "N 2p": 1, "the rest": 7}}, "ground_state": {"method": "r²SCAN+rVV10", "program": "our DFT code", "energy_above_hull_meV_per_atom": 211, "magnetic_order": "none"}, "notes_on_the_results": {"notes": ["What a shell has below the lowest energy that is counted, as in the 2s bands of N, O and F, is left out, so its count can be short. That limit may run through a band here, so the marks and centres of N 2p may depend on it.", "The remaining notes are on the crystal's structure and ground state.", "Its volume ends 7% smaller than in the measured structure from which it began. The calculation leaves out thermal and zero-point expansion."]}, "run_times": {"this_property": ["Our DFT code, r²SCAN+rVV10 single point with density of states (70 atoms, 36 k-points, 336-point k-mesh for the density of states): 5.8 min on 16 vCPUs (Intel Xeon)."]}}